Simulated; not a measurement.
{"formula": "TiFeRhAl", "space_group": "F-43m", "property": "effective masses", "method": {"name": "r²SCAN without spin–orbit coupling or phonons, as the bare bands' conductivity masses, averaged over each edge's carriers at 300 K", "program": "The DFT code and BoltzTraP2 26.3.1", "known_error": "We have no test on the edges of a gap that may lie between d levels, whose masses depend strongly on the functional."}, "notes": ["The distance to the next band is the least at one k-point, among the states within 0.1 eV of the edge.", "Coordinates of k are in the reciprocal axes of the conventional cell.", "The remaining notes are on the crystal's structure and ground state.", "In an intermetallic compound, boride, carbide or silicide of a transition metal, the gap in r²SCAN can be too wide as well as too narrow."], "caution": "Some of these results are doubtful; see the notes after them.", "structure": {"cell": {"a": 5.924}, "sites": [["Ti", "4a", 0, 0, 0], ["Fe", "4c", 0.25, 0.25, 0.25], ["Rh", "4d", 0.75, 0.75, 0.75], ["Al", "4b", 0.5, 0.5, 0.5]], "relaxed_in": "r²SCAN", "starting_structure": "a calculated one from the Open Quantum Materials Database"}, "values": {"electron_mass_mₑ": 0.72, "electron_density_of_states_mass_mₑ": 5.5, "effective_density_of_conduction_states_at_300_K_per_cm3": 3.2e+20, "conduction_bottom_at": "near k = (0.67, 0, 0)", "distance_to_the_next_conduction_band_eV": 0.0, "hole_mass_mₑ": 0.36, "hole_density_of_states_mass_mₑ": 0.99, "effective_density_of_valence_states_at_300_K_per_cm3": 2.5e+19, "valence_top_at": "Γ", "distance_to_the_next_valence_band_eV": 0.0}, "ground_state": {"method": "r²SCAN", "program": "dft", "energy_above_hull_meV_per_atom": 0, "magnetic_order": "none"}, "notes_on_the_results": {"notes": ["Three bands meet at the valence top.", "HSE06 puts the conduction bottom at Γ, so the electrons' masses may differ from these.", "The gap of these bands, 0.38 eV, is well under HSE06's with spin–orbit coupling, 1.28, but HSE06 can overstate the gaps of such compounds, so either may be the nearer."]}, "run_times": {"this_property": ["r²SCAN single point with band energies, 7 runs (4 atoms, 432 k-points): from 4 s (bands at 45 k-points) to 11 s (bands at 241 k-points) on 4 vCPUs (AMD EPYC), summing to 52 s.", "BoltzTraP2, band interpolation and Boltzmann transport (4 atoms, 6 bands, 637 irreducible k-points): 39 s on 4 vCPUs (Intel Xeon).", "Together these used 6.1 vCPU-minutes."]}}